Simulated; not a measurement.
{"formula": "RbAm2Cl8", "space_group": "C2/m", "property": "relaxed structure and formation energy", "method": {"name": "r²SCAN+rVV10", "program": "dft", "known_error": "On compounds of Pa to Cm in our tests, with or without rVV10, it missed over 50 measured formation enthalpies by 0.07 to 0.08 eV per atom and 147 volumes by 2.2% on average."}, "notes": ["DFT took every step of the relaxation. No distortion of lower symmetry was looked for, except any that an order of spins or orbitals brings, so the crystal may be unstable against one.", "The values with spin–orbit coupling rest on a further run, with no atom moved and the spins started along c. All the others leave it out. With Pa to Cm we haven't tested the coupling's effect on the formation energy against measurement, and it can differ much between functionals and between programs.", "The hull is built from a list of measured and predicted phases of these elements, in the same method. Most of those were relaxed by a learned potential and then loosely by DFT, which in a few left the potential's cell as it was.", "In our tests the cohesive energies of Th to Cm missed by up to 1 eV per atom.", "The density takes Am's mass number as 243.", "The states at the Fermi level are averaged over about 0.1 eV.", "A label such as Cl1 counts that element's sites, in the structure's order.", "The formation energy is relative to bcc Rb, double hcp Am (antiferromagnetic in r²SCAN+rVV10, unlike the real metal) and Cl₂ molecules.", "Our list of phases has no other structure of this formula, so none was compared.", "Nearly all the compounds of Am from which the hull is built are copies of like elements' compounds, so a missing competing phase is likelier than usual.", "A partly filled 5f shell has several states in r²SCAN, and a calculation can end in one that is up to 0.1 eV per atom above the lowest, with another gap and another ranking of the magnetic orders. In our tests against measurement, r²SCAN bound trivalent americium too weakly, by about 0.8 eV for each Am atom, and tetravalent by 0.4. So it can make americium divalent where it really isn't.", "The moments on americium are the spins alone, without the orbital moment, which opposes the spin and is usually as large or larger. The real moments on americium, and their order, may be quite different, or they may vanish.", "Americium has no stable isotope, so this crystal is radioactive.", "r²SCAN+rVV10 can give a metal moments that are too large, or that the real one lacks, and can choose the wrong order."], "caution": "Some of these results are doubtful; see the notes after them.", "structure": {"cell": {"a": 8.438, "b": 12.694, "c": 5.349, "beta": 100.32}, "sites": [["Rb", "2a", 0, 0, 0], ["Am", "4h", 0, 0.3219, 0.5], ["Cl", "4g", 0, 0.2607, 0], ["Cl", "4i", 0.3979, 0, 0.2164], ["Cl", "8j", 0.1917, 0.1368, 0.5774]], "relaxed_in": "r²SCAN+rVV10", "before_relaxation": {"source": "a guess, made by putting other elements into another crystal's structure, with its cell estimated from like compounds, by learned potentials and a fit to DFT's volumes", "space_group": "C2/m", "cell": {"a": 8.499, "b": 12.722, "c": 5.42, "beta": 99.24}, "sites": [["Rb", "2a", 0, 0, 0], ["Am", "4h", 0, 0.3205, 0.5], ["Cl", "4g", 0, 0.2631, 0], ["Cl", "4i", 0.4036, 0, 0.2245], ["Cl", "8j", 0.1903, 0.1375, 0.5717]]}}, "values": {"formation_energy_eV_per_atom": -2.198, "energy_above_hull_meV_per_atom": 11, "cohesive_energy_eV_per_atom": 3.7, "band_gap_eV": 0.0, "states_at_fermi_level_per_eV_per_atom": 0.62, "unenhanced_sommerfeld_coefficient_mJ_per_K2_per_mol_of_atoms": 1.47, "density_g_per_cm3": 5.04, "volume_Å3_per_atom": 25.62, "magnetic_order": "ferromagnetic", "kind_of_order_is_decided_in_this_method": true, "net_moment_μB_per_formula_unit": 11.0, "formation_energy_with_spin_orbit_eV_per_atom": -2.238, "band_gap_with_spin_orbit_eV": 0.0, "states_at_fermi_level_with_spin_orbit_per_eV_per_atom": 0.78, "dimensions_of_bonding": 3, "is_polar": false, "nearest_neighbours_Å": {"Am–Cl": 2.76, "Rb–Cl": 3.31}, "neighbours": {"Rb": "12 Cl at 3.31 to 3.66 Å [RbCl₁₂ cuboctahedron]", "Am": "8 Cl at 2.76 to 2.84 Å [AmCl₈ square antiprism]", "Cl1": "2 Am at 2.79 Å (148° apart) and 1 Rb at 3.31 Å", "Cl2": "2 Am at 2.77 Å (109° apart) and 1 Rb at 3.35 Å", "Cl3": "2 Am at 2.76 and 2.84 Å (110° apart) and 2 Rb at 3.47 and 3.66 Å"}, "lowest_mixture_of_other_formulas": [{"formula": "AmCl3", "space_group": "P6_3/m", "share_of_atoms": 0.545, "formation_energy_eV_per_atom": -2.402}, {"formula": "Rb2AmCl5", "space_group": "Pnma", "share_of_atoms": 0.364, "formation_energy_eV_per_atom": -2.418, "structure_is_by_analogy": true}, {"formula": "Cl2", "space_group": "Cmce", "share_of_atoms": 0.091, "formation_energy_eV_per_atom": -0.207, "structure_is_from": "the Materials Project"}], "energy_above_that_mixture_meV_per_atom": 11}, "notes_on_the_results": {"notes": ["Through its 8 Cl, Am shares edges with 3 Am, and corners with 2 Am. That count leaves out Rb.", "The relaxed crystal is itself among the listed phases, one built by analogy with a form of RbCe₂Cl₈.", "r²SCAN puts the filled 5f levels of americium too high and the empty ones too low, which can close a gap, and then makes its magnetic order unreliable. Such salts are usually insulators, so the real crystal may well have a gap.", "Spin–orbit coupling's change in the states at the Fermi level is so large that it may come from a sharp peak in the density of states, and is then unreliable."]}, "run_times": {"relaxation_and_ground_state": ["r²SCAN+rVV10 single point (11 atoms, 36 k-points, spin-polarised): 72 s on 4 vCPUs (Intel Xeon).", "r²SCAN+rVV10 single point, 15 runs (spin-polarised): from 12 s (11 atoms, 96 k-points, light settings) to 5.9 min (22 atoms, 162 k-points) on 16 vCPUs, summing to 17 min.", "r²SCAN+rVV10 relaxation, 2 runs (spin-polarised): 65 s (11 atoms, 144 k-points, 6 steps) and 33 min (22 atoms, 84 k-points, 14 steps) on 16 vCPUs.", "r²SCAN+rVV10 single point with band energies, 3 runs (11 atoms, 324 k-points, spin-polarised): from 45 s (bands at 222 k-points) to 1.9 min (bands at 58 k-points) on 16 vCPUs, summing to 4.4 min.", "r²SCAN+rVV10 single point with density of states (11 atoms, 80 k-points, 640-point k-mesh for the density of states, spin-polarised): 48 s on 16 vCPUs (Intel Xeon).", "r²SCAN+rVV10+SOC single point with density of states (11 atoms, 80 k-points, 640-point k-mesh for the density of states): 6.1 min on 16 vCPUs (Intel Xeon).", "Together these used 17 vCPU-hours."]}}